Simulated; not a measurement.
{"formula": "CsNaUCl6", "space_group": "P-31c", "property": "relaxed structure and formation energy", "method": {"name": "r²SCAN+U (U = 1 eV on uranium)", "program": "dft", "known_error": "On oxides and halides of Ce and uranium in our tests, it missed measured formation enthalpies by 0.04 eV per atom on average."}, "notes": ["A learned potential took the relaxation's first steps, and DFT finished it. No distortion of lower symmetry was looked for, except any that an order of spins or orbitals brings, so the crystal may be unstable against one.", "The values with spin–orbit coupling rest on a further run, with no atom moved and the spins started along c. All the others leave it out.", "The hull is built from a list of measured and predicted phases of these elements, in the same method. Most of those were relaxed by a learned potential and then loosely by DFT, which in a few left the potential's cell as it was.", "The energies of the metals with a U, and of O₂, F₂ and Cl₂, each have a shift that is fitted to measured formation enthalpies.", "The formation energy is relative to bcc Cs, bcc Na, uranium's fitted energy and Cl₂'s fitted energy.", "Our list of phases has no other structure of this formula, so none was compared.", "The moments on uranium are the spins alone, without the orbital moment, which opposes the spin and is usually as large or larger. The real moments on uranium, and their order, may be quite different, or they may vanish.", "Uranium has no stable isotope, so this crystal is radioactive.", "The formation energy isn't corrected for spin–orbit coupling.", "In our tests on UO₂, CeO₂ and CeF₃, the gap in r²SCAN+U was about 1 to 3 eV too narrow (against the measured gaps in Chen and Kaltsoyannis, J. Phys. Chem. C 126, 11426, 2022; Lukens et al., Chemical Science, 2023; and Itoh et al., Journal of Luminescence, 2009).", "With spin–orbit coupling a gap in r²SCAN+U is usually too narrow, so it needn't be nearer the real one than the gap without.", "r²SCAN+U can choose the wrong magnetic order, or give one to a crystal that really has none."], "caution": "Some of these results are doubtful; see the notes after them.", "values": {"formation_energy_eV_per_atom": -2.18, "energy_above_hull_meV_per_atom": 13, "band_gap_eV": 1.93, "gap_is_direct": true, "least_direct_gap_eV": 1.93, "density_g_per_cm3": 3.0, "volume_Å3_per_atom": 37.35, "magnetic_order": "ferromagnetic", "kind_of_order_is_decided_in_this_method": false, "net_moment_μB_per_formula_unit": 2.0, "band_gap_with_spin_orbit_eV": 1.58, "dimensions_of_bonding": 3, "is_polar": false, "nearest_neighbours_Å": {"U–Cl": 2.64, "Na–Cl": 2.81, "Cs–Cl": 3.5}, "neighbours": {"Cs": "6 Cl at 3.50 Å [CsCl₆ octahedron, angles 82 to 98°]", "Na": "6 Cl at 2.81 Å [NaCl₆ octahedron, angles 79 to 96°]", "U": "6 Cl at 2.64 Å [UCl₆ octahedron, angles 85 to 96°]", "Cl": "1 U at 2.64 Å, 1 Na at 2.81 Å and 1 Cs at 3.50 Å"}, "lowest_mixture_of_other_formulas": [{"formula": "Cs2UCl6", "space_group": "P-3m1", "share_of_atoms": 0.5, "formation_energy_eV_per_atom": -2.285, "structure_is_from": "the Materials Project"}, {"formula": "Na2UCl6", "space_group": "P-3m1", "share_of_atoms": 0.5, "formation_energy_eV_per_atom": -2.099, "structure_is_from": "the Materials Project"}], "energy_above_that_mixture_meV_per_atom": 13}, "structure": {"cell": {"a": 7.106, "c": 15.373}, "sites": [["Cs", "2b", 0, 0, 0], ["Na", "2c", "1/3", "2/3", 0.25], ["U", "2d", "2/3", "1/3", 0.25], ["Cl", "12i", 0.0177, 0.3804, 0.6498]], "relaxed_in": "r²SCAN+U (U = 1 eV on uranium)", "before_relaxation": {"source": "a calculated one from the Alexandria database", "space_group": "P-31c", "cell": {"a": 7.243, "c": 15.242}, "sites": [["Cs", "2b", 0, 0, 0], ["Na", "2c", "1/3", "2/3", 0.25], ["U", "2d", "2/3", "1/3", 0.25], ["Cl", "12i", 0.0236, 0.3857, 0.6494]]}}, "notes_on_the_results": {"notes": ["Through its 6 Cl, Na shares edges with 3 U. Through its 6 Cl, U shares edges with 3 Na. That count leaves out Cs.", "The magnetic order is undecided, since the lowest states are too close to rank with confidence. The spins lie 7.1 Å or more apart and hardly couple, so they would be paramagnetic at all but the lowest temperatures.", "Occupations of the f shells' natural orbitals, out of 1 for each spin, with U = 1 eV on uranium: U, majority 1.00 × 2, 0.14 × 2, 0.07, 0.04 × 2 and minority 0.09 × 2, 0.08, 0.04 × 2, 0.03, 0.00. These 5f orbitals are found without spin–orbit coupling, which would mix them, so the real states are combinations of them.", "The electrons with a U may settle in several states, and this is the lowest that a search found in this cell.", "The band gap is direct, at M. Both edges of the gap belong to the majority spin."]}, "run_times": {"relaxation_and_ground_state": ["The learned potential PET-OMat, first guess at the structure, which DFT may not use (18 atoms): 9 s on 4 vCPUs (AMD EPYC).", "r²SCAN+U single point, 9 runs (18 atoms): from 22 s (12 k-points, light settings) to 1.8 min (32 k-points, spin-polarised) on 4 vCPUs (Intel Xeon), summing to 8.8 min.", "r²SCAN+U single point, 4 runs (36 atoms, spin-polarised, light settings): from 15 s (6 k-points) to 36 s (16 k-points) on 16 vCPUs, summing to 89 s.", "r²SCAN+U search for the lowest filling of the orbitals, 2 runs (18 atoms, 4 k-points, spin-polarised, light settings): 31 to 35 s each on 4 vCPUs (Intel Xeon).", "r²SCAN+U relaxation, 3 runs (18 atoms, spin-polarised): from 65 s to 1.8 min (both of those: 75 k-points, 2 steps) on 16 vCPUs, summing to 4.8 min.", "r²SCAN+U single point with band energies, 3 runs (18 atoms, spin-polarised): from 27 s (12 k-points, bands at 14 k-points) to 85 s (75 k-points, bands at 31 k-points) on 16 vCPUs (Intel Xeon), summing to 2.7 min.", "r²SCAN+U+SOC single point with band energies, 2 runs (18 atoms, 12 k-points): 1.7 min (bands at 14 k-points) and 15 min (with a search for the band edges over many further k-points) on 16 vCPUs.", "Together these used 7.4 vCPU-hours."]}}